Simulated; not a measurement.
{"formula": "NiIr2InB", "space_group": "P4/mmm", "property": "electric field gradients and quadrupole couplings", "method": {"name": "r²SCAN", "program": "our DFT code", "known_error": "These runs use's own PAW data, which differ from the ground state's."}, "notes": ["The gradients are for atoms at rest. Vzz is the tensor's principal value of largest size. A coupling is the size of eQVzz/h, for the isotope's tabulated quadrupole moment Q (Stone, IAEA, INDC(NDS)-0833, 2021).", "Spin–orbit coupling is left out, which can move the gradients at and beside Ir and In. In our tests it moved some heavy elements' by next to nothing, and Bi's in Bi₂Se₃ by over half."], "caution": "Some of these results are doubtful; see the notes after them.", "values": {"sites": {"Ni": {"Vzz_1e21_V_per_m2": 3.77, "asymmetry": 0.0, "isotope": "61Ni", "quadrupole_coupling_size_MHz": 14.8, "highest_NQR_line_MHz": 7.39}, "Ir": {"Vzz_1e21_V_per_m2": -20.4, "asymmetry": 0.26, "Vzz_axis": "at right angles to c (towards a neighbouring B)", "isotope": "191Ir", "quadrupole_coupling_size_MHz": 403, "highest_NQR_line_MHz": 204}, "In": {"Vzz_1e21_V_per_m2": -5.08, "asymmetry": 0.0, "isotope": "115In", "quadrupole_coupling_size_MHz": 94.7, "highest_NQR_line_MHz": 15.8}, "B": {"Vzz_1e21_V_per_m2": 0.46, "asymmetry": 0.0, "isotope": "11B", "quadrupole_coupling_size_MHz": 0.45, "highest_NQR_line_MHz": 0.225}}}, "structure": {"cell": {"a": 4.123, "c": 3.947}, "sites": [["Ni", "1a", 0, 0, 0], ["Ir", "2e", 0, 0.5, 0.5], ["In", "1c", 0.5, 0.5, 0], ["B", "1b", 0, 0, 0.5]], "relaxed_in": "r²SCAN", "starting_structure": "a calculated one from the Alexandria database"}, "ground_state": {"method": "r²SCAN", "program": "our DFT code", "energy_above_hull_meV_per_atom": 56, "magnetic_order": "none"}, "notes_on_the_results": {"notes": ["By Löwdin's projections in our DFT code, Ir's d orbitals hold 8.05 electrons, and dxy + dx²−y² − (dxz + dyz)/2 − dz² is +0.41, with z along the axis of Vzz. These counts move charge from anions to cations, so they compare only between sites with like neighbours, and to about 0.03 electron. A positive imbalance makes Vzz more positive, but uneven p orbitals, which aren't counted, often outweigh it.", "The gradient at Ir is less sure than the known error says.", "The gradient at Ni is less sure than the known error says. In our repeats of gradients over 0.3 × 10²¹ V/m² that passed our other checks, our DFT code's and VASP's sizes differed by over a quarter at 17 of 48 sites of Ni, against 4% of the sites of most other elements.", "At Ni, In and B, a coarser mesh of k-points may change the gradient by up to a quarter, or by 0.04 × 10²¹ V/m² where it is small."]}, "run_times": {"this_property": ["Our DFT code, r²SCAN single point with electric field gradients (5 atoms, 5,600 k-points): 20 s on 4 vCPUs (Intel Xeon).", "Our DFT code, r²SCAN single point with electric field gradients on a coarser k-mesh as a check (5 atoms, 2,662 k-points): 28 s on 4 vCPUs (Intel Xeon).", "Our DFT code, r²SCAN single point (5 atoms, 1,296 k-points): 14 s on 4 vCPUs (AMD EPYC).", "Together these used 4.1 vCPU-minutes."]}}